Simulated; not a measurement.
{"formula": "Mg2Pd8Al", "space_group": "C2/m", "property": "plasma frequency and Fermi velocity", "method": {"name": "r²SCAN", "program": "The DFT code and BoltzTraP2 26.3.1", "known_error": "In our tests on 28 metals, its plasma frequencies missed the measured ones by 13% in the median and were mostly too high, most of all in the magnets Fe and FeSn, at 1.7 and 2.6 times the measured."}, "notes": ["BoltzTraP2 interpolated the bands from 2799 irreducible k-points. The sums over the Fermi surface are at 300 K, without spin–orbit coupling. The plasma frequency is Drude's, unscreened. All electrons are taken to have one mean free path λ, which isn't calculated. Correlations that make electrons heavier are left out."], "values": {"plasma_frequency_eV": 4.3, "rms_fermi_velocity_1e5_m_per_s": 6.08, "resistivity_times_mean_free_path_1e-16_ohm_m2": 17.5, "lowest_plasma_frequency_eV": 3.4, "highest_plasma_frequency_eV": 4.89, "resistivity_times_mean_free_path_along_best_axis_1e-16_ohm_m2": 14.4, "resistivity_times_mean_free_path_along_worst_axis_1e-16_ohm_m2": 26.0}, "structure": {"cell": {"a": 13.949, "b": 4.079, "c": 6.005, "beta": 104.47}, "sites": [["Mg", "4i", 0.2801, 0, 0.3459], ["Pd", "4i", 0.093, 0, 0.4481], ["Pd", "4i", 0.1737, 0, 0.9146], ["Pd", "4i", 0.3548, 0, 0.8079], ["Pd", "4i", 0.4616, 0, 0.2635], ["Al", "2a", 0, 0, 0]], "relaxed_in": "r²SCAN", "starting_structure": "a calculated one from the Alexandria database"}, "ground_state": {"method": "r²SCAN", "program": "dft", "energy_above_hull_meV_per_atom": 37, "magnetic_order": "none"}, "notes_on_the_results": {"notes": ["The plasma frequency is 4.89 eV at 3° from the normal to the ab plane, 4.47 at 3° from a and 3.40 along b, with a root mean square of 4.30. On their own k-mesh, these sums have 0.29 states per eV and atom at the Fermi level.", "The resistivity times λ is 14.4 × 10⁻¹⁶ Ω m² at 3° from the normal to the ab plane, 15.7 at 3° from a and 26.0 along b, with a harmonic mean of 17.5."]}, "run_times": {"this_property": ["r²SCAN single point with band energies, 10 runs (11 atoms, 315 k-points): from 14 s (bands at 128 k-points) to 25 s (bands at 933 k-points) on 16 vCPUs (AMD EPYC), summing to 3.1 min.", "BoltzTraP2, band interpolation and Boltzmann transport, 4 runs (11 atoms, 7 bands): from 7 s (128 irreducible k-points) to 50 s (2,799 irreducible k-points) on 4 vCPUs (AMD EPYC), summing to 77 s.", "Together these used 56 vCPU-minutes."]}}